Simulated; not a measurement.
{"formula": "Cu3CdTi4O12", "space_group": "Im-3", "property": "the electronic and static permittivities, Born charges and optical vibrations at Γ", "method": {"name": "the dielectric response, starting from the crystal as relaxed in revPBE+D3", "program": "our DFT code", "run_in": "revPBE+D3", "as_run": ["Our DFT code calculated the response to a field and the vibrations at Γ by perturbation theory in revPBE+D3, for the relaxed crystal, in its magnetic order."], "by_quantity": ["birefringence: revPBE+D3, of the electrons alone, at long wavelengths; in size", "refractive index: revPBE+D3, of the electrons alone, at long wavelengths"], "in_general": "Perturbation theory gives the electronic permittivity and, except in most magnets, the Born charges. Where it can't take the ground state's functional, another stands in. Harmonic vibrations give the ions' part. Against measurements, r²SCAN's electronic permittivity was typically 5% off (HSE06's 2%), at worst 31% high or 66% low, and the top frequency 3%. Across 120 crystals, r²SCAN's static permittivity was typically 4% off below 20, and 21% above. Our DFT code gives the electrons' response and force constants. A repeat uses VASP. Our own scripts take slopes where runs give only forces or Berry phases, impose symmetry and sum rules, find the modes, and apply Gonze and Lee's formulas.", "caveats": ["In our tests r²SCAN's ε∞ was 7% above measurement in GaAs, but 29% in Cu₂O, whose band edge has d states."]}, "notes": ["Our DFT code calculated the response to a field and the vibrations at Γ by perturbation theory in revPBE+D3, for the relaxed crystal, in its magnetic order."], "caution": "Some of these results are doubtful; see the notes after them.", "structure": {"cell": {"a": 7.402}, "sites": [["Cu", "6b", 0, 0.5, 0.5], ["Cd", "2a", 0, 0, 0], ["Ti", "8c", 0.25, 0.25, 0.25], ["O", "24g", 0, 0.1784, 0.3047]], "relaxed_in": "revPBE+D3", "starting_structure": "a measured one from the Crystallography Open Database"}, "values": {"electronic_permittivity": 10.44, "static_permittivity": 224.0, "refractive_index": 3.231, "birefringence": 0, "lowest_optical_vibration_at_Γ_in_cm⁻¹": 64, "highest_vibration_at_Γ_without_the_longitudinal_shift_in_cm⁻¹": 709, "highest_vibration_at_Γ_with_the_longitudinal_shift_in_cm⁻¹": 709}, "notes_on_the_results": {"notes": ["Electronic permittivity ε∞, with the ions held: 10.44. Well below the gap and above the vibrations, the mean gives a refractive index of 3.231. In revPBE+D3, whose gaps are usually too narrow, the least direct gap is only 0.63 eV, so the index and the figures that follow from it may be too large. In our tests r²SCAN's ε∞ was 7% above measurement in GaAs, but 29% in Cu₂O, whose band edge has d states.", "Born charges in e, as means over directions: Cu +1.85 (principal values +1.14, +2.12 and +2.30), Cd +2.73, Ti +7.16, O −3.08 (principal values −5.21, −2.39 and −1.63).", "Static permittivity, with the ions free and the cell held: 224. Of the 214 that the ions add to the mean, 126 comes from the vibration at 64 cm⁻¹ (kinetic energy 55% Cd, 16% O, 15% Cu and 14% Ti) and 56.1 from that at 106 cm⁻¹ (51% Ti, 21% Cu and 21% Cd). The polar vibrations' mean frequency, weighted by what each adds and taken over inverse squares, is 77 cm⁻¹.", "Optical vibrations at Γ, without the longitudinal shift, run from 64 to 709 cm⁻¹, and number 57. The lowest one's kinetic energy is 55% Cd, 16% O, 15% Cu and 14% Ti, and the highest one's 100% O. With the field that a long polar wave brings, the polar vibrations reach 643 cm⁻¹ at most, so the highest frequency is still the 709 of one that isn't polar."], "on_the_method": {"caveats": ["In revPBE+D3, whose gaps are usually too narrow, the least direct gap is only 0.63 eV, so the index and the figures that follow from it may be too large."]}}, "run_times": {"this_calculation": ["Our DFT code, revPBE+D3 DFPT Γ-point phonons, permittivity and Born charges with their ground state (40 atoms, 5×5×5 k-mesh, 6×6×6 k-mesh for the field's response in a reduced basis, spin-polarised): 36 min on 32 vCPUs (AMD EPYC)."]}}